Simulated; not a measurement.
{"property": "binding of a point defect to a dislocation", "host": "Si", "host_structure": "diamond-cubic", "dislocation": "30° Shockley partial", "burgers_vector": "1/6⟨112⟩, 2.22 Å long", "line": "⟨110⟩", "glide_plane": "{111}", "form": "glide set, with its core atoms paired along the line", "defect": "interstitial Mo", "series": ["Interstitials at the 30° Shockley partial in Si, by defect", "Interstitial Mo at the dislocations of Si, by dislocation", "Interstitial Mo at the 30° Shockley partial in diamond-cubic elements, by host"], "definition": "The defect's energy in the perfect crystal less that at its best place found at the core, each over the same cell without it, so that a positive value means attraction. The defect is defined by the atoms added and removed, and may take any shape. The main value has the Fermi level at the middle of each method's own gap, and on each side the charge that HSE06 makes stable there, among those found. The cores' own bands keep their filling.", "cell": "A periodic cell of 576 atoms, 15.4 Å long along the line, has two straight dislocations of opposite sign, joined by a ribbon of intrinsic stacking fault. Each lies 18 Å from the nearest other, and the cell was strained to cancel its mean stress, except along the line. One dislocation takes the defect.", "method": "Plane-wave PAW DFT in our DFT code, at 0 K, with no vibrations or spin–orbit coupling. Every run has a cutoff of 330 eV (the middle of its fade, and below the program's default for many elements) and Gaussian smearing of 0.01 eV. r²SCAN relaxed the structures, at its own lattice. The values in HSE06 and a dielectric-dependent r²SCAN hybrid (8.5% exact exchange, which is 1/ε∞ in r²SCAN) are single points on those. Each supercell's energy follows our DFT code's search for lower electronic states, magnetic ones included. The reference is a perfect supercell of 576 atoms with the same length along the line. Forces are under 0.02 eV/Å, at the k-point (¼, ¼, ¼). Charged cells have Kumagai and Oba's correction, with r²SCAN's static permittivity (a mean of 11.7), and the two cells are aligned by the potential at the atoms farthest from the cores. A charge counts only where our own test finds its carriers bound to the defect, and not spread through the cell or along a core. A carrier that only a hybrid's own relaxation would trap is missed.", "search": "At the core the learned potential PET-MAD made 96 relaxations, from unlike hollows and other places and from random leaps. At each charge of the main search another learned potential relaxed 76 starts. In 80 more in all, the interstitial had changed places with a near atom. DFT relaxed 16 structures: the lowest of those, and at other charges its own lowest, and some for their likeness to the crystal's best. The perfect crystal was searched likewise, with 2 in DFT.", "known_errors": "This kind of calculation missed its small check against measurements. In Si, r²SCAN binds neutral O 44% and neutral B 90% more strongly than measured, and neutral Au 53% more weakly, though measurements average over sites. A weaker check of sites, mostly against images of nitride alloys, passed with 9 of 10: in eight cases in GaN, AlN and diamond (four from one experiment) r²SCAN puts the solute on the observed side of the core, as its size alone would, and in GaN it picks the dislocation that gathers more Al, but not the one that gathers more Mg. Binding energies in other hosts, and the charge levels, are unchecked. In 15 repeats, a cell with 1.8 times the atoms changed r²SCAN's binding by 0.025 eV (3%) on average, and by up to 0.08 eV (20%) for a charged dopant in GaAs. In 5, a longer line changed it by 0.016 eV (1%) on average. In 29 random cases, two searches from different seeds, one twice as wide and neither with exchanges of atoms, gave main values within 0.05 eV in 25. For a vacancy and an interstitial in SiC they differed by 0.6 and 0.7 eV (19 and 66%). In 6 cases the energy at some charge differed by over 0.1 eV, so the other charges and the levels are less sure. On 67 bindings in 14 semiconductors, r²SCAN in VASP differed by 0.024 eV (2%) on average, and at most by 0.18 eV (43%), for Cu in InP. That leaves out five in which VASP ended in another spin state, and those in which it gave no value. In 58 tests of r²SCAN, PBEsol and RPBE on small cells, these settings gave forces within 0.5% of those at 600 eV with the default cores.", "charge": {"at_the_core": 0, "in_the_perfect_crystal": 0}, "binding_energy_eV": {"r²SCAN": 0.09, "HSE06": 0.08, "dielectric-dependent r²SCAN hybrid": 0.08}, "agreement": "All find attraction. They span 0.01 eV, or 12% of their mean size.", "by_charge": {"+2": {"r²SCAN at the core": "leaves holes in a band", "r²SCAN in the perfect crystal": "not calculated"}, "+1": {"r²SCAN at the core": "10 Si at 2.39–2.84 Å, 1.0 μB", "r²SCAN in the perfect crystal": "10 Si at 2.44–2.79 Å, 1.0 μB", "binding_eV": {"r²SCAN": 0.16, "HSE06": 0.18}}, "0": {"r²SCAN at the core": "10 Si at 2.40–2.79 Å, 0.0 μB", "r²SCAN in the perfect crystal": "10 Si at 2.44–2.75 Å, 0.0 μB", "binding_eV": {"r²SCAN": 0.09, "HSE06": 0.08}}, "−1": {"r²SCAN at the core": "leaves electrons in a band", "r²SCAN in the perfect crystal": "not calculated"}}, "charge_levels": {"about": "Transitions between the charges that count, in eV above the perfect crystal's valence edge, so with no shallow, hydrogen-like ones. HSE06 has only the charges that r²SCAN makes stable, or nearly so, in or near its gap, at the core or in the crystal. The core's are given only within the window in which the clean core stays neutral, as judged by the clean array's bands and by opening a bond to trap two carriers.", "r²SCAN": {"crystal's_gap": 0.77, "in_the_perfect_crystal": {"+1/0": 0.08}, "window": [0.14, 0.73], "at_the_core": "none found", "binding_eV_with_the_Fermi_level_at_the_window's_ends": [0.1, 0.09]}, "HSE06": {"crystal's_gap": 1.15, "in_the_perfect_crystal": {"+1/0": 0.31}, "window": [0.16, 1.11], "at_the_core": {"+1/0": 0.41}, "binding_eV_with_the_Fermi_level_at_the_window's_ends": [0.18, 0.08]}}, "by_place": {"about": "r²SCAN's binding at each unlike place that it relaxed, with the charge +1 there and in the perfect crystal.", "columns": ["x from the core's middle (Å)", "y", "the clean site's volume (% over the crystal's)", "nearest atoms", "binding (eV)"], "rows": [[-2.0, 2.2, 0.4, "10 Si at 2.39–2.84 Å", 0.16], [0.6, -4.1, 3.2, "10 Si at 2.37–2.92 Å", 0.02], [-1.1, 1.6, -1.1, "9 Si at 2.34–2.85 Å", -0.03], [0.3, -1.8, 4.5, "7 Si at 2.36–2.79 Å", -0.15]]}, "structures_in_r²SCAN": {"about": "Of the main states. Atoms are given in Å from the guest, with z along the line, and at the core y normal to {111}. The crystal's nearest neighbours are 2.36 Å apart. An interstitial's clean site is the six nearest atoms of the clean cell. A Löwdin charge depends on its basis, and suits only a comparison of the two places.", "clean_core": {"period_ang": 7.7, "in_7.70_ang_of_line": {"rings_of_3_4_5_or_7_atoms": {"5": 3}, "atoms_without_their_four_usual_neighbours": {}}, "shortest_and_longest_bonds_ang": {"Si–Si": [2.31, 2.46]}, "least_and_greatest_bond_angle_deg": [90, 126]}, "at_the_core": {"ang_from_the_core's_middle": 5.1, "side": "away from the extra half-plane (stretched)", "clean_site's_Voronoi_volume_percent_over_the_crystal's": 2.7, "electron's_potential_energy_at_the_clean_site_over_the_far_atoms'_eV": -0.13, "nearest_atoms": "10 Si at 2.40–2.79 Å", "host_atoms_that_moved_over_0.3_bonds": 0, "Lowdin_charge_e": 0.12, "moment_added_to_the_cell_muB": 0.0, "atoms": ["Mo 0.00 0.00 0.00", "Si 1.17 -0.80 -1.93", "Si -0.03 2.45 -0.06", "Si -2.32 -0.85 -0.06", "Si 1.14 -0.81 2.05", "Si -1.13 -1.65 1.92", "Si 2.26 -1.61 0.11", "Si -1.13 -1.61 -1.97", "Si -2.30 1.56 -0.15", "Si 1.18 1.61 -1.95", "Si 1.14 1.66 1.93"]}, "in_the_perfect_crystal": {"nearest_atoms": "10 Si at 2.44–2.75 Å", "host_atoms_that_moved_over_0.3_bonds": 0, "Lowdin_charge_e": 0.1, "moment_added_to_the_cell_muB": 0.0, "relaxation_volume_from_the_cell's_pressure_ang3": 3.0, "atoms": ["Mo 0.00 0.00 0.00", "Si 1.15 -0.81 1.99", "Si 1.15 -0.81 -1.99", "Si -2.30 -0.81 0.00", "Si 0.00 2.44 0.00", "Si 2.24 -1.59 0.00", "Si -1.12 -1.59 1.94", "Si -2.24 1.59 0.00", "Si -1.12 -1.59 -1.94", "Si 1.12 1.59 1.94", "Si 1.12 1.59 -1.94"]}}, "run_times": ["r²SCAN relaxation of the host alone in the dipole's cell, with a search for lower electronic states, in our DFT code (576 atoms): 293 s on 32 vCPUs (AMD EPYC).", "a search of a defect's sites and shapes, with the learned potential PET-MAD, 2 runs (576 atoms): 209 to 550 s each on 16 vCPUs (AMD EPYC, Intel Xeon).", "r²SCAN relaxation of the defect in the dipole's cell, with a search for lower electronic states, in our DFT code, 9 runs (577 atoms): 858 to 4,262 s each on 32 vCPUs (AMD EPYC, Intel Xeon).", "relaxations with a learned potential, and not DFT, 13 runs (577 atoms): 3 to 20 s each on one shared H100.", "r²SCAN relaxation of the defect in the dipole's cell, with a search for lower electronic states, in our DFT code, 7 runs (577 atoms): 43 to 62 s each on one H100.", "HSE06 single point of the defect in the dipole's cell, with a search for lower electronic states, in our DFT code, 2 runs (577 atoms): 62 to 121 s each on one H200.", "HSE06 single point of the host alone in the dipole's cell, with a search for lower electronic states, in our DFT code (576 atoms): 46 s on one H100.", "r²SCAN relaxation of carriers that the clean core traps, in the dipole's cell, with a search for lower electronic states, in our DFT code, 2 runs (576 atoms): 335 to 360 s each on 32 vCPUs (AMD EPYC).", "dielectric-dependent r²SCAN hybrid single point of the defect in the dipole's cell, with a search for lower electronic states, in our DFT code (577 atoms): 132 s on one H200.", "dielectric-dependent r²SCAN hybrid single point of the host alone in the dipole's cell, with a search for lower electronic states, in our DFT code (576 atoms): 57 s on one H200.", "r²SCAN relaxation of the host alone in the perfect supercell, with a search for lower electronic states, in our DFT code (576 atoms): 321 s on 32 vCPUs (AMD EPYC).", "r²SCAN relaxation of the defect in the perfect supercell, with a search for lower electronic states, in our DFT code, 2 runs (577 atoms): 940 to 1,292 s each on 32 vCPUs (AMD EPYC).", "HSE06 single point of the defect in the perfect supercell, with a search for lower electronic states, in our DFT code, 2 runs (577 atoms): 57 to 118 s each on one H200.", "HSE06 single point of the host alone in the perfect supercell, with a search for lower electronic states, in our DFT code (576 atoms): 47 s on one H100.", "dielectric-dependent r²SCAN hybrid single point of the defect in the perfect supercell, with a search for lower electronic states, in our DFT code (577 atoms): 160 s on one H200.", "dielectric-dependent r²SCAN hybrid single point of the host alone in the perfect supercell, with a search for lower electronic states, in our DFT code (576 atoms): 56 s on one H200."]}